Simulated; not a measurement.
{"film": "amorphous In₂O₃", "defect": "one added H", "method": "Plane-wave PAW DFT in VASP 6.6.1, with the potentials In_d, Ga_d_GW, Zn, O and H, at 450 eV, in a periodic amorphous cell of about 72 metal atoms, made self-consistent at the one k-point (¼, ¼, ¼). Each run begins with a rough one in PBEsol, which in a charged cell gives a BRMIX warning, as it starts from neutral atoms. Every run is a single point at a structure that r²SCAN relaxed in our DFT code, in a cell that a learned potential had quenched. A defect's structure is a minimum from a search about one site. It needn't be the lowest there, nor its charge the stable one. The cell has one defect for about 100 O, and a uniform background cancels any charge. Its O are matched to the perfect film's by the least movement, which also names any vacant site, and a distance from the defect is from the nearest of that site and its H. r²SCAN and LAK are meta-GGAs, and HSE06 is a screened hybrid. A quadrupole coupling, as NMR sees it, is C_Q = eQV_zz/h, where V_zz is the largest principal value in size of the electric field gradient at the nucleus, with the atoms at rest and no spin. η is that tensor's asymmetry, from 0 to 1, and near 1 the sign of C_Q means little. Q is 2.85783 for ²H, −25.58 for ¹⁷O, 772 for ¹¹⁵In, 107 for ⁷¹Ga and 122 for ⁶⁷Zn, in mb (Pyykkö, Mol. Phys. 116, 1328, 2018), the last good to 8%. The cores are frozen, so their polarisation is left out. The atoms described are any H, any hydroxyl's O, the nearest metal to any H on metal and, where electrons are trapped, the nearby metal or pair of metals whose spheres gain most s electrons in r²SCAN. Beside an H, those must also match the metals that hold the electrons in our DFT code. If that leaves no O or no metal, the most changed one is added, which is that within 4 Å whose 1s level the defect moves most, up or down. In, Ga and Zn count as bonded to O within 2.65, 2.35 and 2.5 Å, and to H within 2.45, 2.2 and 2.25, and H to O within 1.3.", "film's_making": "The film is modelled by 7 cubic, periodic and stoichiometric cells of 180 atoms, with no surface and no hydrogen of their own. A learned potential cooled each from a melt, at 30 K/ps from 1,900 to 700 K, at no pressure. Most compositions were cooled more slowly, but those like this one then tend to crystallise. 5 more of this film's cells were dropped for beginning to crystallise. r²SCAN relaxed the cells to zero pressure, though a cube keeps a shear stress of about 1 GPa, and aged them: it put a vacancy (neutral, and +2) or a proton at each O, or a hydride beside each metal atom, relaxed, undid that and relaxed again, and kept any form that was over 0.04 eV lower with no O–O or metal–metal bond. A wider search can still find lower ones. A sputtered or ALD film isn't made so, and its structure may differ.", "known_errors": "Against PySCF's r²SCAN with all electrons in 11 small molecules, the gradients at In, Ga and Zn were on average 10 to 12% too small with the usual potentials, and 2 to 4% with semicore ones, which free the next s and p shells. With either they were about 4% too small at O, and 3% too large at H. In four cells of amorphous InGaZnO₄, semicore potentials raised In's by 10%, Ga's by 9% and Zn's by 4%. No value here is corrected for that. In five defects' cells with the usual potentials, a cutoff of 600 eV or four k-points moved an element's in r²SCAN by under 1% on average. No larger cell was tried, and no second code has repeated a film.", "lab_check": "Against seven measured couplings of Zn, Ga and O in crystalline oxides and hydroxides, r²SCAN's median miss was 20%, which misses our bar of 15%, LAK's 20% and HSE06's 18%. r²SCAN's were 20 to 26% too small at three Ga, 43% at the one Zn, and up to 17% too large at three O. With semicore potentials, which we tried afterwards, its median miss was 18%. We found none at In or H, or in a film.", "series": "Quadrupole couplings: added H atoms in amorphous In₂O₃", "cell": {"name": "cell 2, site 78, from a later search", "atoms_with_no_defect": "In72 O108", "side_Å": 13.55, "film's_density_g/cm³": 6.77}, "charge": "−1", "hydrogen_is": "a hydroxyl", "atoms_within_4_Å_of_the_defect_or_described_below,_by_their_numbers_in_this_cell,_xyz_in_Å": "H 180: 0.00 0.00 0.00; O 78: -0.81 0.28 0.46; O 131: 1.39 -1.20 0.89; O 94: -0.11 0.92 -2.32; In 23: 0.01 -0.70 2.42; In 69: -2.30 -0.94 -0.66; In 28: -1.21 2.21 -0.79; In 35: 2.70 -0.16 -0.41; O 153: 1.65 -1.42 -1.79; O 167: 0.69 2.76 -0.09; In 68: 0.74 -2.87 -0.39; O 148: -1.46 -2.84 -0.12; In 64: 1.10 2.39 1.91; In 44: -0.32 -1.20 -3.03; O 117: -2.62 0.83 -1.83; O 106: 1.11 0.88 3.36; O 124: 3.14 1.52 1.09; O 75: -1.68 0.38 3.28; O 171: -2.75 2.48 0.60; In 33: 1.54 1.95 -2.99; O 169: -1.26 -2.32 2.90; O 112: 3.18 1.41 -1.82; O 103: -3.70 -1.08 0.85", "about_this_form": ["In r²SCAN this form's highest filled level lies over the conduction edge or within 0.3 eV of it, so in a larger cell the band may take its electrons.", "The perfect film here is a lower form of the cell, to which the search for this defect led.", "Its H is bonded as at charge +1, and metals nearby trap the two further electrons. Except in Ga-rich films with no In, such forms nearly always lie over their site's form at +1 in HSE06, even with the Fermi level at the conduction edge.", "The film doesn't go back once this defect is undone, so its changes include a lasting rearrangement."], "nuclei": [{"nucleus": "²H of atom 180", "is": "a hydroxyl's H", "neighbours_(and_how_many_O_each_metal_has)": "nearest O at 0.971 and 2.04 Å; its O has In at 2.24 Å (5 O), In at 2.33 Å (6 O), In at 2.34 Å (6 O)", "C_Q_MHz": {"r²SCAN": 0.284, "LAK": 0.283, "HSE06": 0.286}, "η": {"r²SCAN": 0.03, "LAK": 0.03, "HSE06": 0.03}}, {"nucleus": "¹⁷O of atom 78", "is": "a hydroxyl's O", "neighbours_(and_how_many_O_each_metal_has)": "In at 2.24 Å (5 O), In at 2.33 Å (6 O), In at 2.34 Å (6 O); H at 0.971 Å", "from_the_defect_Å": 0.97, "in_the_perfect_film": "In at 2.10 Å (5 O), In at 2.16 Å (6 O), In at 2.19 Å (6 O)", "moved_from_there_Å": 0.35, "in_the_perfect_film_in_r²SCAN": {"C_Q_MHz": 5.09, "η": 0.31}, "C_Q_MHz": {"r²SCAN": -5.31, "LAK": -5.75, "HSE06": -5.24}, "η": {"r²SCAN": 0.3, "LAK": 0.25, "HSE06": 0.32}}, {"nucleus": "¹¹⁵In of atom 44", "is": "a metal with a share of the trapped electrons", "neighbours": "O at 2.15, 2.24, 2.24 and 2.34 Å; nearest metal In at 3.10 Å", "from_the_defect_Å": 3.28, "in_the_perfect_film": "O at 2.08, 2.11, 2.12, 2.19 and 2.20 Å; nearest metal In at 3.07 Å", "moved_from_there_Å": 0.37, "s_electrons_gained_in_r²SCAN": 0.16, "in_the_perfect_film_in_r²SCAN": {"C_Q_MHz": 192, "η": 0.66}, "C_Q_MHz": {"r²SCAN": -211, "LAK": -230, "HSE06": -232}, "η": {"r²SCAN": 0.38, "LAK": 0.32, "HSE06": 0.35}}], "other_atoms_within_4_Å": {"columns": "the atom (and its neighbours), its distance from the defect in Å, C_Q in MHz in the perfect film in r²SCAN, the same here in r²SCAN, LAK and HSE06, and η here in r²SCAN", "rows": ["O 131 (In3, was In4) 2.04 -3.99 4.16 -3.90 4.39 0.97", "O 94 (In4) 2.50 -2.04 -2.05 -1.87 -2.03 0.62", "In 23 (6 O) 2.51 -75 178 179 186 0.43", "In 69 (5 O) 2.58 -181 186 191 199 0.47", "In 28 (6 O) 2.64 159 205 204 214 0.64", "In 35 (5 O) 2.73 224 -208 -205 -221 0.77", "O 153 (In4) 2.82 2.01 2.86 2.61 3.05 0.40", "O 167 (In3) 2.85 4.44 3.95 -3.64 4.21 0.97", "In 68 (5 O, was 6 O) 2.99 231 195 191 204 0.94", "O 148 (In4) 3.20 -1.75 1.31 1.28 1.23 0.57", "In 64 (5 O) 3.25 233 244 242 258 0.49", "O 117 (In4) 3.31 3.25 3.03 2.79 3.23 0.78", "O 106 (In4) 3.65 -3.63 -3.46 -3.26 -3.61 0.68", "O 124 (In4) 3.65 1.69 1.75 1.64 1.86 0.77", "O 75 (In4) 3.70 2.60 2.93 2.74 3.12 0.12", "O 171 (In3) 3.75 5.05 5.34 4.92 5.64 0.60", "In 33 (5 O, was 6 O) 3.89 218 195 192 201 0.45", "O 169 (In4) 3.92 1.38 1.71 1.53 1.90 0.67", "O 112 (In4, was In3) 3.92 3.20 2.76 2.56 2.92 0.22", "O 103 (In4, was In3) 3.95 -3.71 -3.35 -3.14 -3.59 0.60"]}, "run_times": ["r²SCAN ground state, with core levels and field gradients, in VASP, 2 runs (180 to 181 atoms): 531 to 634 s each on 16 vCPUs (AMD EPYC, Intel Xeon).", "LAK ground state, with core levels and field gradients, in VASP (181 atoms): 774 s on 16 vCPUs (AMD EPYC).", "HSE06 ground state, with core levels and field gradients, in VASP (181 atoms): 2,106 s on 16 vCPUs (AMD EPYC)."]}